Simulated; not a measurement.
{"formula": "BaVO3", "space_group": "Pm-3m", "property": "surface energy and work function", "of": {"face": "(1 0 0)", "terminations": ["BaO, with VO2 at 1.97 Å beneath it as cut", "VO2, with BaO at 1.97 Å beneath it as cut"]}, "method": {"name": "r²SCAN on a slab", "program": "dft", "known_error": "In our r²SCAN tests on four faces of Fe and Ni, work functions were 0.25 to 1.0 eV too low, and Fe's mean surface energy matched measurement; other magnets' are untested."}, "notes": ["The slab was started in the crystal's magnetic order, and no other was tried at the face.", "The surface stress is rough: in our test on one face of a metal, it went from 0.8 to 1.9 N/m with the mesh and the thickness.", "The moments are sizes, for each element's outermost atoms, however deep those lie. Each is within a sphere whose radius is about 0.4 of its atom's shortest bond, so a change in that bond at the face changes the value by that alone.", "The cut breaks 25.8 Ba–O (2.78 Å) and 6.5 V–O (1.97 Å) bonds per nm², for the two new faces together.", "The slab's two sides differ, so its energy and stress are their means, and any pair of numbers is in the order of the terminations.", "In r²SCAN+U (U = 1 eV on V) the crystal is a metal. Here it's relaxed and cut without the U, since our slabs can't be started from the orbitals that it fills with one. The slab's d or f electrons may still have settled in other orbitals than the crystal's, which isn't checked directly.", "The slab's atoms weren't shaken in DFT, so any distortion that orders the orbitals at the face may have been missed. In our tests with a U on six faces whose ions have a choice of orbitals, shaking lowered two surface energies, by 12 and 23%.", "The slab is bare and stoichiometric. A learned potential (PET-OMat) chose its cut and starting positions, from which r²SCAN relaxed it, with its middle held. A reconstruction may have been missed, and no other thickness was tried.", "The remaining notes are on the crystal's structure and ground state.", "A real form can lie above another if it is made at high pressure or temperature. DFT can also misrank two forms, as r²SCAN puts rutile above anatase, and hcp Co above bcc.", "Without a U, r²SCAN can turn an insulating oxide or halide with moments into a metal.", "r²SCAN can give a metal moments that are too large, or that the real one lacks, and can choose the wrong order."], "caution": "Some of these results are doubtful; see the notes after them.", "structure": {"cell": {"a": 3.935}, "sites": [["Ba", "1a", 0, 0, 0], ["V", "1b", 0.5, 0.5, 0.5], ["O", "3c", 0, 0.5, 0.5]], "relaxed_in": "r²SCAN", "starting_structure": "a calculated one from the Materials Project", "slab": {"atoms": 15, "thickness_A": 11.8, "surface_cell": {"a": 3.94, "b": 3.94, "gamma": 90.0}}}, "values": {"mean_surface_energy_J_per_m2": 1.12, "work_function_eV": [1.16, 4.91], "mean_tensile_surface_stress_averaged_over_directions_N_per_m": 2.8, "outer_atoms_move_out_from_slab_middle_A": [{"Ba": -0.08, "O": -0.06}, {"V": -0.09, "O": 0.03}], "moment_within_spheres_of_topmost_atoms_μB": [{"V": 0.81}, {"V": 0.83}], "their_moment_within_spheres_in_the_crystal_μB": [{"V": 0.87}, {"V": 0.87}]}, "ground_state": {"method": "r²SCAN", "program": "dft", "energy_above_hull_meV_per_atom": 78, "magnetic_order": "ferromagnetic"}, "notes_on_the_results": {"notes": ["A work function as low as this is doubtful, and the real one is probably higher.", "Another cut of this face gives 1.16 J/m².", "The remaining notes are on the crystal's structure and ground state.", "Another structure of this formula, one built by analogy with a form of BaMnO₃, in space group R-3m, lies 20 meV per atom below the crystal.", "The V ions lie on a symmetry axis and, by a rough count from the net moment, may have their d level partly filled, and no run started from a Jahn–Teller distortion that alternates from ion to ion. So r²SCAN could have missed a gap that needs such a distortion, or an order of the orbitals or charges."]}, "run_times": {"this_property": ["The learned potential PET-OMat, first guess at the structure, which DFT may not use (5 atoms): 8 s on 4 vCPUs (AMD EPYC).", "The learned potential PET-OMat, screening and relaxations of candidate slabs, 4 runs (at most 96 atoms): from 29 s (1 face) to 2.2 min (7 faces) on 16 vCPUs (AMD EPYC), summing to 4.7 min.", "r²SCAN relaxation in a fixed cell, 5 runs (spin-polarised, cell with vacuum): from 72 s (15 atoms, 100 k-points, 6 steps) to 18 min (50 atoms, 28 k-points, 10 steps) on 16 vCPUs (AMD EPYC), summing to 32 min.", "r²SCAN single point, 8 runs (spin-polarised): from 30 s (15 atoms, 196 k-points, cell with vacuum) to 15 min (50 atoms, 60 k-points, cell with vacuum) on 16 vCPUs, summing to 27 min.", "r²SCAN single point, 2 runs (5 atoms, spin-polarised): 61 s (3,332 k-points) and 2.4 min (2,900 k-points) on 4 vCPUs (Intel Xeon).", "Together these used 17 vCPU-hours.", "These runs were for 5 cuts of its faces together."]}}